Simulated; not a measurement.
{"formula": "Y2Sc4Si3O2", "space_group": "I4/mmm", "property": "optical response and colour of a metal", "method": {"name": "r²SCAN", "program": "dft", "known_error": "In our tests on 21 metals, its reflectance near 633 nm missed the measured one by 4 percentage points in the median, but by 19 to 28 in copper, TiN and AuAl₂, and in an earlier test by 38 in VN."}, "notes": ["The spectrum is that of independent particles, without local fields or spin–orbit coupling. The free electrons' damping isn't calculated, but taken as 0.1 eV. The transitions between bands are smeared by 0.1 eV, and their lifetimes, which would smooth peaks and dips, are left out.", "A reflectance is a flat surface's at normal incidence, and the colour is that of its mirror reflection in daylight. They and ε are means over polarisations. The film is free-standing and has that mean ε, and the sunlight is AM1.5G. The sphere is far smaller than the wavelength, and a value for a range is a mean over photon energy.", "These are the figures of the magnetic order that is given, and can change much with that order. The plasma energy and colour can be far off if the moments are false.", "The lowest plasmon is taken as the first energy at which ε₁ rises through zero with an ε₂ under 2, or under 5 if that zero is sharp. The strongest peak of energy loss can lie far higher. Over 8 eV ε₁ often grazes zero, so the plasmon can be many eV wide, and another zero could have counted. Its energy hasn't been tested against measurement."], "caution": "The crystal's structure or ground state is in some doubt; see the notes after the results.", "structure": {"cell": {"a": 4.245, "c": 22.731}, "sites": [["Y", "4e", 0, 0, 0.3047], ["Sc", "8g", 0, 0.5, 0.0786], ["Si", "2a", 0, 0, 0], ["Si", "4e", 0, 0, 0.1705], ["O", "4e", 0, 0, 0.4102]], "relaxed_in": "r²SCAN", "starting_structure": "a calculated one from the Alexandria database"}, "values": {"unscreened_plasma_energy_of_free_electrons_eV": 2.07, "least_unscreened_plasma_energy_over_polarisations_eV": 1.28, "polarisation_of_plasmon_and_onset": "across c", "lowest_plasmon_eV": 9.53, "interband_onset_eV": null, "reflectance_percent": {"450 nm": 41, "550 nm": 41, "633 nm": 42, "650 nm": 42}, "permittivity_at_633_nm": {"ε1": 6.2, "ε2": 13}, "interband_ε2": {"0.5 eV": 32, "0.75 eV": 16, "1 eV": 14, "1.25 eV": 15, "1.5 eV": 14, "2 eV": 13, "3 eV": 9.8, "5 eV": 7.1}, "colour_CIELAB": {"L*": 71, "a*": 0, "b*": 0, "C*": 0}, "sunlight_absorbed_by_an_opaque_piece_percent": 56, "daylight_through_a_10_nm_film_percent": 33, "width_of_hyperbolic_range_eV": 0.0, "absorption_of_a_small_sphere_in_water_um2_per_um3": {"400 to 700 nm": 16, "700 to 1350 nm": 6.4}, "mean_interband_ε2_from_800_to_2500_nm": 17}, "ground_state": {"method": "r²SCAN", "program": "dft", "energy_above_hull_meV_per_atom": 23, "magnetic_order": "ferromagnetic", "kind_of_order_is_decided_in_this_method": false}, "notes_on_the_results": {"notes": ["The free electrons' plasma energy is 2.07 eV (2.4 across c and 1.3 along c). The plasmon is given for light polarised across c, where the crystal conducts best. That polarisation's ε₁ first rises through zero at 0.84 eV, but with an ε₂ of 15 that is too damped to count as a plasmon. The lowest zero that is sharp, or has little loss, is the plasmon at 9.53 eV.", "For light polarised across c, the ε₂ of the transitions between bands is already over 1 at 0.3 eV, the lowest energy that is looked at, so no onset is given. A clear window, in which it stays under 1 just above the plasmon, is looked for only where the plasmon lies under 5 eV.", "At 633 nm, depending on the polarisation, it reflects 41% across c and 43% along c, a contrast of 3 points by the unrounded values.", "The absorption of a small sphere of it in water has no strong, clear peak between 0.5 and 5 eV, but rises to 56 μm² per μm³ by 5 eV. The sphere's plasmon needs ε₁ near −3.5 and a small ε₂.", "From 4.68 eV to 5.43 eV, ε₁ is negative for one polarisation and positive for another, and that is the widest of several such stretches. But to count as hyperbolic it has to be larger in size than ε₂ in both, and no such range is 0.05 eV wide. Within that stretch it comes nearest at 5.04 eV, where ε is −1.0 + 6.9i across c and 4.5 + 7.3i along c.", "The remaining notes are on the crystal's structure and ground state.", "The magnetic order is undecided, since no order with opposed spins was tried. DFT often gives a metal weak moments that the real one lacks, so this one's may not be real."]}, "run_times": {"this_property": ["r²SCAN single point with independent-particle optics (11 atoms, 512 k-points, 139 bands, k·p interpolation between the k-points, spin-polarised): 64 s on 16 vCPUs (AMD EPYC)."]}}